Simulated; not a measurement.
{"capacitor": "A film of wurtzite ZnO (0001), 8 cation planes thick, at the polar bulk's lattice, between O-ended RuO₂(101) electrodes", "model": "It's a periodic stack at 0 K, which starts as one domain with abrupt, coherent interfaces, though the search may move their outermost anions. One slab of the electrode joins the film's top to the next image's bottom, which shorts the capacitor. The cell's area is 72.2 Å², each plane has 8 of the film's cations, and the electrodes are strained onto it. Unless a change is named, the film starts stoichiometric, in whole bilayers. Polarisation is counted from the flat, layered form's, so it points to the metal-polar face.", "method": "Plane-wave PAW DFT in VASP 6.6.1 at 520 eV, with 2 irreducible k-points, Gaussian smearing of 0.15 eV and no spin. For each face the learned potential PET-MAD proposed structures, from a basin-hopping search of the registry and the outermost atoms' places, at one orientation of the electrode. Where it found several low ones, they were ranked by three DFT steps each, in a film of 6 cation planes whose middle was held as in the bulk. The whole stack's atoms and its third cell vector were then relaxed in r²SCAN+rVV10, with PET-MAD proposing the steps. Every other method is a single point on that structure. A barrier is the distance from the Fermi level to the film's band edge, extrapolated to its outermost cations along the straight line of the electrostatic potential at its middle's atoms, whose slope is the field. In a polar (001) fluorite that line is fitted with a tail from each face, which falls to 31% a plane, so its field is the one that the middle would have without the faces' distortions. r²SCAN+rVV10's edges are those of a crystal that repeats the film's middle, on a Γ-centred mesh and without spin–orbit coupling. Each other method's edges are those, moved by its difference from r²SCAN+rVV10 in the bulk. r²SCAN+rVV10, PBEsol, LDA and RPBE, whose gaps are too small, are each self-consistent in the whole stack. The values with HSE06's edges keep r²SCAN+rVV10's potential and Fermi level in the stack. The polarisation is the Berry phase of the crystal that repeats the middle, and the displacement field adds the electrons' response to the film's field, by PBEsol's optical permittivity. A layer's offset is null where it lacks a fifth or more of the bulk's anions. A contact is a pair within 1.2 times the sum of its covalent radii, and isn't a bond where anions lie between two metals.", "known_errors": "These ideal interfaces miss our marks against measured ones, which are rough, oxidised and full of defects. Our 52 barriers with HSE06's edges are a mean of 0.6 eV (28%) off, counting three that we couldn't calculate as wholly wrong, and their changes between electrodes 0.47 eV (94%), with 71% of signs right. In GaN the Fermi level always came out too near the valence band, by up to 1.2 eV. In our own tests, HSE06 in the whole stack differed from its edges alone by a mean of 0.15 eV, and by up to 0.7 (25%). An electrode twice as thick moved two stacks' barriers by up to 0.07 eV (3%), and Quantum ESPRESSO matched VASP's PBEsol barriers to a mean of 0.01 eV (under 1%). The barriers' changes on switching also miss our mark. Eight are a mean of 0.7 eV (130%) from measured ones, which is worse than guessing no change. SrRuO₃'s screening length on BaTiO₃ is 2.1 and 3.4 times two measured ones. An electrode twice as thick moved two stacks' changes by 0.05 eV (14 and 10%). Faces of nearly the same energy can have very different barriers, and the search can miss a lower one. Between HfO₂, Hf₀.₅Zr₀.₅O₂ and ZrO₂ on one electrode, beyond the usual shift between those films, 30% of the barriers differed by over 0.25 eV (14% of their mean), and the worst by 2.5 eV, which can reverse the change on switching. So such a difference may come from the face that was found, and not from the film or electrode.", "numerical_checks": "The relaxation took 7 DFT points, and left a largest force of 0.015 eV/Å. A single point with spin gave no converged result. A finer k-mesh moves PBEsol's barriers by up to 0.002 eV (0.3% of its gap), and the voltage across the film from -1.069 to -1.072 V (by 0%).", "doubts": ["Some of these results are doubtful; see the notes after them."], "the_film's_bulk": {"lattice": "stress-free", "atoms_in_its_cell": 4, "that_cell's_r²SCAN+rVV10_edges_A": [3.227, 3.227, 5.199], "angles_deg": [90.0, 90.0, 120.0], "gaps_eV": {"r²SCAN+rVV10": 1.19, "PBEsol": 0.71, "LDA": 0.76, "RPBE": 0.91, "HSE06": 2.55}, "the_polar_phase's_r²SCAN+rVV10_polarisation_across_the_film_uC_per_cm2": 85.2, "its_PBEsol_optical_permittivity": 4.97}, "the_electrodes": {"crystal": "rutile RuO₂", "face": "O-ended RuO₂(101)", "r²SCAN+rVV10_bulk_a_b_c_A": [4.474, 4.474, 3.113], "principal_strains_to_fit_the_film_percent": [2.6, -3.8], "atomic_planes": 12, "atoms_in_its_first_plane": {"O": 6}}, "on_switching": {"about": "The downward state is the upward one inverted. Each polarity has its own lowest interfaces, so these include any change in their bonding or registry, which a real electrode may not follow. The effective screening length is ε₀ times the barrier's change over the displacement field's, and is negative where that bonding outweighs the imperfect screening.", "either_electrode": {"electron_barrier_with_the_polarisation_pointing_away_less_towards_it_eV": {"r²SCAN+rVV10": 1.31, "PBEsol": 1.07, "LDA": 1.08, "RPBE": 1.13, "the_methods_agree_in_sign": "yes", "PBEsol_on_a_finer_k-mesh": 1.07}, "r²SCAN+rVV10_effective_screening_length_A": 0.075}}, "polarised_upwards": {"outcome": "It stays polar, with 95% of the bulk's polarisation across its middle.", "between_the_outermost_cation_planes_A": 18.06, "barriers_at_the_bottom_and_top_eV": {"HSE06's edges on r²SCAN+rVV10's line-up": {"for_electrons": [1.42, 0.12], "for_holes": [1.14, 2.45]}, "r²SCAN+rVV10": {"for_electrons": [0.98, -0.33], "for_holes": [0.22, 1.53]}, "PBEsol": {"for_electrons": [0.47, -0.59], "for_holes": [0.24, 1.31]}, "LDA": {"for_electrons": [0.51, -0.57], "for_holes": [0.25, 1.34]}, "RPBE": {"for_electrons": [0.69, -0.44], "for_holes": [0.23, 1.37]}, "PBEsol_on_a_finer_k-mesh": {"for_electrons": [0.48, -0.6], "for_holes": [0.24, 1.31]}}, "upward_field_in_the_film_MV_per_cm": {"r²SCAN+rVV10": -7.2, "PBEsol": -5.9, "LDA": -6.0, "RPBE": -6.3}, "r²SCAN+rVV10_in_the_middle": {"upward_polarisation_of_its_structure_at_no_field_uC_per_cm2": 80.7, "upward_displacement_field_uC_per_cm2": 77.6, "strain_across_the_film_percent": -0.5}, "r²SCAN+rVV10_cation_planes_from_the_bottom": {"height_A": [0.0, 2.55, 5.13, 7.71, 10.3, 12.88, 15.47, 18.06], "cations'_offset_above_their_layer's_anions_A": [0.57, 0.58, 0.59, 0.59, 0.59, 0.59, 0.59, 0.6], "that_offset_in_the_bulk_A": [0.63, 0.63, 0.63, 0.63, 0.63, 0.63, 0.63, 0.63], "states_at_the_Fermi_level_per_eV_and_cation": [0.078, 0.011, 0.0011, 0.00022, 8.9e-05, 0.00025, 0.0016, 0.014], "cations'_mean_Bader_charge_e": [1.29, 1.27, 1.27, 1.27, 1.27, 1.27, 1.27, 1.25]}, "r²SCAN+rVV10_interfaces": {"bottom": {"outermost_cations_to_the_electrode's_first_plane_A": 2.11, "that_plane's_buckling_A": 0.29, "outermost_non-metals'_heights_beyond_those_cations_A": {"O": [-0.26, -0.25, 0.61, 0.63, 0.81, 0.82, 1.08, 1.08]}, "contacts_from_the_film_to_the_electrode": [{"pair": "O–Ru", "per_nm2": 8.3, "shortest_and_mean_A": [1.93, 2.06]}, {"pair": "Zn–O", "per_nm2": 5.5, "shortest_and_mean_A": [2.02, 2.06]}, {"pair": "Zn–Ru", "per_nm2": 8.3, "shortest_and_mean_A": [3.07, 3.12]}], "Bader_charge_of_the_electrode's_nearer_half_e_per_nm2": 1.18, "outermost_non-metals'_mean_Bader_charges_e": {"O": -1.13}, "search": "PET-MAD relaxed 192 structures, and DFT tried 4. In J/m² over the chosen one they had 0.00, 0.00, 0.16, 0.16 in r²SCAN+rVV10, roughly, and 0.00, 0.17, 0.21, 0.24 on PET-MAD."}, "top": {"outermost_cations_to_the_electrode's_first_plane_A": 1.74, "that_plane's_buckling_A": 0.18, "outermost_non-metals'_heights_beyond_those_cations_A": {"O": [-0.78, -0.78, -0.6, -0.6, -0.54, -0.53, -0.46, -0.46]}, "contacts_from_the_film_to_the_electrode": [{"pair": "Zn–O", "per_nm2": 11.1, "shortest_and_mean_A": [1.95, 2.06]}, {"pair": "Zn–Ru", "per_nm2": 11.1, "shortest_and_mean_A": [2.78, 3.01]}], "Bader_charge_of_the_electrode's_nearer_half_e_per_nm2": -3.0, "outermost_non-metals'_mean_Bader_charges_e": {"O": -1.26}, "search": "PET-MAD relaxed 192 structures, and DFT tried 4. In J/m² over the chosen one they had 0.01, 0.00, 0.00, 0.07 in r²SCAN+rVV10, roughly, and -0.02, 0.00, 0.03, 0.05 on PET-MAD."}}, "r²SCAN+rVV10_structure": {"formula": "O112Zn64Ru24", "cell_A": [[0.0, 5.59, 0.0], [-12.909, 0.0, 0.0], [-4.823, 1.302, 31.101]], "only_these_atoms_are_printed": "those from 0.7 Å inside the outermost cations' planes to 3.7 Å outside", "atoms_x_y_z_A": "O -2.31 2.46 -3.59; O -2.54 5.25 -3.59; O -6.49 2.42 -3.55; O -6.94 5.19 -3.55; O -10.83 2.39 -3.55; O -11.27 5.20 -3.55; Ru -7.86 1.22 -2.79; Ru -9.90 4.02 -2.78; Ru -12.16 1.22 -2.71; Ru -5.61 4.01 -2.71; Ru -3.48 1.22 -2.68; Ru -1.37 4.02 -2.68; O -8.66 2.79 -2.23; O -9.12 0.00 -2.20; O -4.67 5.49 -2.16; O -0.20 2.69 -2.16; O -4.46 2.68 -1.95; O -0.39 5.47 -1.94; O -2.40 1.23 -1.08; O -2.45 4.02 -1.08; O -11.30 1.04 -0.82; O -6.47 3.83 -0.81; O -7.71 1.15 -0.63; O -10.02 3.93 -0.61; Zn -9.54 0.23 -0.18; Zn -8.22 3.02 -0.18; Zn -5.13 2.59 -0.04; Zn -12.63 5.39 -0.03; Zn -3.14 5.40 0.06; Zn -1.71 2.61 0.06; Zn -6.49 5.50 0.15; Zn -11.27 2.70 0.16; O -4.79 0.75 0.25; O -0.05 3.54 0.26; O -0.13 0.05 17.46; O -1.49 2.84 17.46; O -6.32 0.04 17.52; O -8.20 2.83 17.53; O -9.70 5.59 17.60; O -4.81 2.79 17.60; Zn -11.39 1.00 17.92; Zn -3.13 3.80 17.92; Zn -6.49 3.70 18.02; Zn -8.03 0.90 18.03; Zn -1.73 1.03 18.09; Zn -12.79 3.82 18.09; Zn -4.68 0.90 18.21; Zn -9.84 3.69 18.22; O -11.32 4.02 19.69; O -3.20 1.22 19.71; O -2.79 4.02 19.85; O -11.72 1.22 19.85; O -7.45 1.22 19.87; O -7.05 4.01 19.87; Ru -12.59 2.73 20.65; Ru -1.90 5.53 20.65; Ru -10.49 5.58 20.66; Ru -8.28 2.76 20.67; Ru -4.01 2.77 20.67; Ru -6.22 5.56 20.68; O -1.00 1.56 21.41; O -0.60 4.36 21.41; O -9.22 4.36 21.44; O -5.29 1.57 21.44; O -9.58 1.57 21.45; O -4.93 4.36 21.45"}}, "notes_on_the_results": {"doubts": ["In this stack, in r²SCAN+rVV10 a band edge at a face is within 0.3 eV of the Fermi level or past it, so carriers may spill into the film and screen it more than they would with the true gap."]}, "run_times": ["r²SCAN+rVV10 relaxation of the film's bulk crystal in VASP (4 atoms): 208 s on 32 vCPUs (AMD EPYC).", "r²SCAN+rVV10, PBEsol, LDA, RPBE, TASK band edges of the film's bulk crystal in VASP (4 atoms): 60 s on 32 vCPUs (AMD EPYC).", "HSE06 band edges of the film's bulk crystal in VASP (4 atoms): 144 s on 32 vCPUs (AMD EPYC).", "r²SCAN+rVV10 Berry phases and PBEsol optical permittivity of the film's bulk crystal in VASP (4 atoms): 251 s on 32 vCPUs (AMD EPYC).", "r²SCAN+rVV10 relaxation of an electrode's bulk crystal in VASP (6 atoms): 665 s on 16 vCPUs (AMD EPYC).", "search for an interface's structure with the learned potential PET-MAD, 2 runs (136 atoms): 642 to 929 s each on 32 vCPUs (AMD EPYC).", "first relaxation of a capacitor with the learned potential PET-MAD, 8 runs (168 to 200 atoms): 19 to 36 s each on 8 vCPUs (AMD EPYC, Intel Xeon).", "r²SCAN+rVV10 relaxation of a capacitor in VASP, with steps from PET-MAD, 8 runs (168 to 200 atoms): 2,595 to 8,053 s each on 32 vCPUs (AMD EPYC).", "r²SCAN+rVV10 single point of a capacitor in VASP, with Bader charges by critic2 (200 atoms): 2,349 s on 32 vCPUs (AMD EPYC).", "PBEsol, LDA, RPBE single points of a capacitor in VASP (200 atoms): 2,344 s on 32 vCPUs (AMD EPYC).", "PBEsol single point of a capacitor in VASP (200 atoms): 2,915 s on 32 vCPUs (AMD EPYC).", "r²SCAN+rVV10 single point of a capacitor with spin in VASP, with no result: 22,032 s on 32 vCPUs (AMD EPYC).", "r²SCAN+rVV10 band edges and Berry phase of a crystal that repeats the film's middle in VASP (4 atoms): 39 s on 32 vCPUs (AMD EPYC)."]}